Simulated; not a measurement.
{"formula": "In2GaAlS6", "space_group": "C2/c", "property": "relaxed structure and formation energy", "method": {"name": "r²SCAN", "program": "dft", "known_error": "On compounds other than oxides and halides in our tests, it missed measured formation enthalpies by 0.06 eV per atom and volumes by 1.6% on average. Its competing phases and elements may have used one too. Put on one zero, their energies agreed within 0.13 meV per atom in nine of ten, but about one magnetic run in fifty ended in another state."}, "notes": ["A learned potential took the relaxation's first steps, and DFT finished it. No distortion of lower symmetry was looked for, except any that an order of spins or orbitals brings, so the crystal may be unstable against one.", "The hull is built from a list of measured and predicted phases of these elements, in the same method. Most of those were relaxed by a learned potential and then loosely by DFT, which in a few left the potential's cell as it was.", "A label such as S1 counts that element's sites, in the structure's order.", "Our list of phases has no other structure of this formula, so none was compared.", "The gap in r²SCAN is typically 20 to 30% too narrow, by our tests."], "values": {"formation_energy_eV_per_atom": -0.851, "energy_above_hull_meV_per_atom": 56, "cohesive_energy_eV_per_atom": 3.75, "band_gap_eV": 1.74, "gap_is_direct": true, "least_direct_gap_eV": 1.74, "density_g_per_cm3": 3.73, "volume_Å3_per_atom": 23.09, "magnetic_order": "none", "dimensions_of_bonding": 3, "is_polar": false, "nearest_neighbours_Å": {"Al–S": 2.26, "Ga–S": 2.27, "In–S": 2.57}, "neighbours": {"In": "6 S (5 at 2.57 to 2.63 and 1 at 3.33 Å) [InS₅ square pyramid]", "Ga": "4 S (2 at 2.27 and 2 at 2.30 Å) [GaS₄ tetrahedron, angles 98 to 123°]", "Al": "4 S at 2.26 Å [AlS₄ tetrahedron, angles 99 to 118°]", "S1": "1 Al at 2.26 Å, 1 Ga at 2.30 Å (Al–S–Ga 81°) and 1 In at 2.61 Å", "S2": "4 In (3 at 2.57 to 2.59 and 1 at 3.33 Å)", "S3": "1 Al at 2.26 Å, 1 Ga at 2.27 Å (Al–S–Ga 81°) and 1 In at 2.63 Å"}, "shortest_distances_of_other_pairs_Å": {"Ga–Al": 2.95, "In–In": 3.51}, "lowest_mixture_of_other_formulas": [{"formula": "InAlS3", "space_group": "P6_1", "share_of_atoms": 0.5, "formation_energy_eV_per_atom": -1.016, "structure_is_from": "the Materials Project"}, {"formula": "InGaS3", "space_group": "Cmc2_1", "share_of_atoms": 0.5, "formation_energy_eV_per_atom": -0.798, "structure_is_from": "the Materials Project"}], "energy_above_that_mixture_meV_per_atom": 56}, "structure": {"cell": {"a": 11.557, "b": 15.7, "c": 5.907, "beta": 120.49}, "sites": [["In", "8f", 0.1293, 0.0845, 0.0802], ["Ga", "4e", 0, 0.3202, 0.25], ["Al", "4e", 0, 0.6745, 0.25], ["S", "8f", 0.1105, 0.4083, 0.6078], ["S", "8f", 0.1298, 0.0774, 0.6438], ["S", "8f", 0.131, 0.2515, 0.1239]], "relaxed_in": "r²SCAN", "before_relaxation": {"source": "a calculated one from the Alexandria database", "space_group": "C2/c", "cell": {"a": 11.67, "b": 15.848, "c": 6.015, "beta": 120.8}, "sites": [["In", "8f", 0.1294, 0.084, 0.0758], ["Ga", "4e", 0, 0.3189, 0.25], ["Al", "4e", 0, 0.6758, 0.25], ["S", "8f", 0.1091, 0.4068, 0.6076], ["S", "8f", 0.1306, 0.0768, 0.6482], ["S", "8f", 0.1311, 0.2511, 0.1232]]}}, "notes_on_the_results": {"notes": ["Through its 6 S, In shares edges with 5 In, and corners with 2 In (In–S–In 176°), 2 Ga and 2 Al. Through its 4 S, Ga shares edges with 2 Al, and corners with 4 In. Through its 4 S, Al shares edges with 2 Ga, and corners with 4 In.", "The formation energy is relative to tetragonal In, α-Ga, fcc Al and orthorhombic S₈.", "No moments survive from a start with parallel spins.", "The band gap is direct, at Γ."]}, "run_times": {"relaxation_and_ground_state": ["The learned potential PET-MAD, first guess at the structure, which DFT may not use (20 atoms): 12 s on 4 vCPUs (AMD EPYC).", "r²SCAN single point (20 atoms, 24 k-points, spin-polarised): 23 s on 4 vCPUs (AMD EPYC).", "r²SCAN single point (20 atoms, 96 k-points): 10 s on 16 vCPUs (AMD EPYC).", "r²SCAN relaxation (20 atoms, 24 k-points, 6 steps): 12 s on 16 vCPUs (AMD EPYC).", "r²SCAN single point with band energies (20 atoms, 24 k-points, bands at 80 k-points): 17 s on 16 vCPUs (AMD EPYC).", "r²SCAN single point with band energies (20 atoms, 24 k-points, bands at 5 k-points): 14 s on 4 vCPUs (AMD EPYC).", "Together these used 14 vCPU-minutes."]}}